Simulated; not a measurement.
{"formula": "Rb2K3O3", "space_group": "Cm", "property": "magnetic ground state among collinear orders", "method": {"name": "r²SCAN+rVV10", "program": "dft", "known_error": "On oxides and halides that come out as metals without a U in our tests, it told rightly whether a magnet has a net moment or is an antiferromagnet in 25 of 44, and gave moments to 32 of 38 that have no magnetic order. Its competing phases and elements may have used any of our builds. Put on one zero, their energies agreed within 0.13 meV per atom in nine of ten, but about one magnetic run in fifty ended in another state."}, "notes": ["The moments are spins alone, and a site's is that within a sphere whose radius is about 0.4 of its atom's shortest bond.", "A label such as O1 counts that element's sites, in the structure's order.", "r²SCAN+rVV10 can give a metal moments that are too large, or that the real one lacks, and can choose the wrong order."], "caution": "Some of these results are doubtful; see the notes after them.", "structure": {"cell": {"a": 13.381, "b": 5.149, "c": 13.158, "beta": 90.94}, "sites": [["Rb", "2a", 0, 0, 0], ["Rb", "2a", -0.0015, 0, 0.6546], ["Rb", "2a", 0.344, 0, 0.4533], ["Rb", "2a", 0.6116, 0, 0.1561], ["K", "2a", 0.0709, 0, 0.3292], ["K", "2a", 0.2515, 0, 0.9662], ["K", "2a", 0.254, 0, 0.6936], ["K", "2a", 0.36, 0, 0.1859], ["K", "2a", 0.5419, 0, 0.8273], ["K", "2a", 0.5981, 0, 0.5073], ["O", "2a", 0.1162, 0, 0.8278], ["O", "2a", 0.1614, 0, 0.5159], ["O", "2a", 0.1698, 0, 0.1499], ["O", "2a", 0.444, 0, 0.0088], ["O", "2a", 0.4438, 0, 0.6408], ["O", "2a", 0.4952, 0, 0.3303]], "relaxed_in": "r²SCAN+rVV10", "starting_structure": "a calculated one from the Alexandria database"}, "values": {"magnetic_order": "ferromagnetic", "kind_of_order_is_decided_in_this_method": false, "net_moment_μB_per_formula_unit": 1.0, "magnetisation_T": 0.051, "site_moments_μB": {"O1": 0.21, "O2": 0.4, "O3": 0.3, "O4": 0.36, "O5": 0.39, "O6": 0.39}, "spin_polarisation_at_fermi_level_percent": -100, "whole_band_gap_of_the_insulating_spin_eV": 1.39, "list_of_orders": [{"order": "parallel spins", "energy_meV_per_magnetic_atom": 0}, {"order": "spins opposed in none of the O2–O5 pairs at 4.10 Å, all of the O3–O4 pairs at 4.14 Å, none of the O1–O2 pairs at 4.16 Å and none of the O1–O4 pairs at 4.22 Å", "energy_meV_per_magnetic_atom": 0.5}, {"order": "spins opposed in all of the O2–O5 pairs at 4.10 Å, all of the O3–O4 pairs at 4.14 Å, none of the O1–O2 pairs at 4.16 Å and none of the O1–O4 pairs at 4.22 Å", "energy_meV_per_magnetic_atom": 1.3}]}, "ground_state": {"method": "r²SCAN+rVV10", "program": "dft", "energy_above_hull_meV_per_atom": 131}, "notes_on_the_results": {"notes": ["By their coarse meshes of k-points, the list's energies can be several meV off.", "The polarisation is averaged over about 0.1 eV, and is negative since it favours the minority spin.", "The magnetic order is undecided, since the lowest states are too close to rank with confidence. One of them has opposed spins and no net moment, and the values are for another.", "This is the lowest state found from 44 collinear starts. The list's distances and energies, per O, are from rougher runs with fewer k-points, on the structure relaxed from parallel spins. With the full k-points, and relaxed only where that promised a gain, the best other state lies 0.7 meV per O higher. The list leaves out further states, from +1.4 up.", "It is a half-metal, with its gap in the majority spin. The crystal's carriers and moments are those of holes in its anions' p bands. A functional without exact exchange spreads such holes too far, and so can a hybrid on the same symmetric structure. A real crystal would probably trap them, on single anions or in bonds between two, and not be a magnetic metal."]}}